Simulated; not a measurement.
{"formula": "Ca2IrZn7", "space_group": "P-4m2", "property": "Bader charges", "method": {"name": "r²SCAN, with Bader's analysis of the density", "program": "our DFT code", "known_error": "In our tests on over 100 crystals, our DFT code's and VASP's mean charges of an element differed by 0.01 e in the median, and by about 0.3 e at most, in perchlorates, where our DFT code's match a calculation with all the electrons."}, "notes": ["Sites are numbered by element in the order of the structure's list, and are given only where an element's atoms differ by 0.05 e or more.", "A Bader charge is not an oxidation state: in a salt it's usually smaller, and in an alloy it also counts how the atoms share the space.", "Our own script averages the atoms' charges, and gives any maximum of the density on a bond between two like atoms of a non-metal or metalloid to those atoms.", "Electrons between the atoms, as in an electride, count as an atom's unless the density has a maximum there.", "The values leave out spin–orbit coupling."], "structure": {"cell": {"a": 4.019, "c": 11.141}, "sites": [["Ca", "2g", 0, 0.5, 0.247], ["Ir", "1a", 0, 0, 0], ["Zn", "1b", 0.5, 0.5, 0], ["Zn", "1c", 0.5, 0.5, 0.5], ["Zn", "1d", 0, 0, 0.5], ["Zn", "2g", 0, 0.5, 0.64], ["Zn", "2g", 0, 0.5, 0.8639]], "relaxed_in": "r²SCAN", "starting_structure": "a calculated one from the Alexandria database"}, "values": {"mean_charges_e": {"Ca": 1.4, "Ir": -1.15, "Zn": -0.24}, "charges_of_unlike_sites_e": {"Zn1": 0.14, "Zn2": -0.17, "Zn3": -0.2, "Zn4": -0.51, "Zn5": -0.2}, "mean_basin_volumes_Å3": {"Ca": 14.0, "Ir": 25.2, "Zn": 18.1}}, "ground_state": {"method": "r²SCAN", "program": "our DFT code", "energy_above_hull_meV_per_atom": 65, "magnetic_order": "none"}, "run_times": {"this_property": ["Our DFT code, r²SCAN single point with Bader charges (10 atoms, 486 k-points): 37 s on 4 vCPUs (AMD EPYC)."]}}